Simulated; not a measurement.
{"material": "amorphous SiO₂/largely crystalline HfO₂ with an oxide layer of 50% La and 50% Zr", "family": "dipole layers between amorphous silica and largely crystalline hafnia", "design": {"dopant": "Zr", "codopant": "La", "share": 50}, "added_cations_1e14_per_cm2": {"La": 3.63, "Zr": 3.63}, "method": "Learned potentials made this structure. NEP89 quenched the two films, and PET-MAD relaxed them, and then, with every mass set to 25 u, melted the middle of the stack at 5000 K, held it at 3200 K for 4.5 ps, cooled it to 1400 K in 9 ps and then to 100 K, and relaxed it. r²SCAN at 500 eV (PAW, Γ point, dipole correction) then relaxed it for up to 12 steps, towards 0.12 eV/Å. Atoms tagged 0 stayed where the potentials put them, and those tagged 2 moved as one body. The undoped stacks' and crystalline oxides' values were calculated beforehand in the DFT code, with the same PAW files. A threshold shift is the vacuum step of a blank, which is the same stack with a layer of HfO₂, less this stack's.", "check_against_measurements": "This method missed its check: for six elements, differences between mean shifts were 0.32 V off, where 0.25 was allowed and predicting no change gives 0.44. That supports a large change's direction, and not its size. The other quantities are unchecked. No measured shift was compared for Zr.", "limits": "There is no silicon channel, gate metal or fixed charge, and the layer was put at the interface by hand. The potentials have no explicit long-range electrostatics. PET-MAD's energies favour large dipoles more than r²SCAN's do, so it probably exaggerates differences between layers. The slab's free faces can set its gap. The melt's height is fixed by an assumed volume for each oxide, which the added thickness mostly repeats.", "note": "This is one small glass. Its step scatters from glass to glass by 0.6 to 1.2 V, depending on the layer, so only the mean of many is a prediction. A state's shares are as the DFT code divides it among the atoms, and another division would give other shares.", "zero_of_the_shifts": "The blank only adds HfO₂ to HfO₂, which should shift nothing, yet its vacuum step lies 0.26 ± 0.05 V from that of the stack with no layer, for an unknown cause. So the zero of these shifts is unsure by about that much, and those from the blank were mostly more negative than the measured ones.", "threshold_shift_of_all_cells_V": {"mean": -0.437, "standard_error": 0.067, "cells": 128, "mean_from_the_stack_with_no_layer": -0.173}, "r2SCAN": {"vacuum_step_hafnia_less_silica_eV": 0.211, "slab_gap_eV": 4.095, "highest_filled_state_shares": {"O": 0.95, "Si": 0.0, "Hf": 0.04, "Zr": 0.0, "La": 0.0}, "lowest_empty_state_shares": {"O": 0.62, "Si": 0.28, "Hf": 0.01, "Zr": 0.01, "La": 0.07}, "threshold_shift_V": -1.628, "largest_force_left_eV_per_angstrom": 0.108, "dopants": {"La": {"effective_coordination_number": 4.92, "oxygen_bond_angstrom": 2.413, "share_of_its_oxygens_on_Si": 0.39, "share_of_its_oxygens_on_Hf": 0.61}, "Zr": {"effective_coordination_number": 5.51, "oxygen_bond_angstrom": 2.1, "share_of_its_oxygens_on_Si": 0.18, "share_of_its_oxygens_on_Hf": 0.86}}, "Si_O_Si_bridges": 43, "oxygens_on_one_Si": 10, "O_O_bonds": 0}, "structure_from_the_learned_potentials": {"cell_angstrom": [10.5, 10.5, 30.0], "elements": "O O O O O O Si O O O O O Si Si O O Si O O Si O O Si Si O O O Si O Si Si O O O O O Si O O O Si O O Si Si Si O Si Si Si Si Si O O Si Si O O O O O Si O O Si O O O O O O O Hf O Hf Hf O Hf Hf Hf O Hf O O O O O O O Hf Hf O Hf Hf O O O O Hf O O O Hf O O O O Hf O O O O O Hf O O O Hf Hf Hf O Hf O O O Hf Hf O O O O O O O O O O Hf Hf O O O Hf O O O O O Zr O La O Zr O La Zr O O La O La Zr O O O O", "tags": "1101110100001111010000111111010101100110101000101111100111111001100000012111212122221221212121112122112121121112211121111222212211221222212111221111111111111111111111", "positions_angstrom": [[6.968, 6.424, 12.801], [2.632, 5.394, 13.418], [5.738, 10.232, 6.605], [3.14, 3.916, 15.512], [9.474, 7.257, 13.14], [3.933, 0.855, 11.393], [6.43, 6.566, 7.833], [6.99, 4.497, 18.751], [1.25, 0.537, 7.718], [0.655, 1.933, 5.598], [3.642, 8.702, 7.043], [6.142, 5.999, 9.355], [3.552, 4.185, 13.96], [5.228, 6.982, 10.29], [10.054, 1.319, 9.394], [6.677, 0.384, 11.071], [0.728, 7.141, 8.234], [2.19, 1.703, 9.835], [9.621, 7.134, 5.687], [8.644, 1.46, 8.572], [10.139, 5.967, 7.991], [3.02, 0.403, 5.925], [4.12, 3.631, 16.856], [9.456, 3.195, 12.667], [8.125, 2.283, 12.206], [5.593, 1.563, 13.59], [0.402, 9.135, 11.723], [8.488, 5.954, 13.249], [0.461, 9.756, 5.492], [6.761, 9.393, 11.728], [0.999, 1.764, 8.755], [3.42, 2.871, 12.96], [2.16, 6.698, 7.582], [1.036, 7.396, 9.822], [1.549, 0.75, 14.76], [4.944, 6.432, 7.119], [1.363, 0.512, 6.101], [7.692, 2.351, 9.555], [9.815, 8.369, 16.344], [7.773, 0.113, 8.346], [3.288, 0.47, 9.924], [8.379, 9.39, 6.176], [5.125, 4.697, 13.812], [7.14, 9.61, 7.233], [4.124, 10.233, 6.982], [3.674, 7.267, 7.754], [1.773, 9.682, 17.008], [10.28, 2.947, 6.582], [1.631, 8.368, 10.959], [9.564, 8.8, 12.645], [2.774, 7.019, 13.647], [7.076, 1.962, 11.002], [9.088, 4.758, 12.329], [0.056, 8.493, 7.639], [9.87, 8.713, 6.186], [4.729, 1.996, 12.352], [2.432, 7.682, 12.183], [8.3, 5.355, 14.69], [5.176, 4.897, 16.837], [4.766, 9.887, 17.081], [9.746, 9.928, 13.797], [9.252, 5.818, 6.635], [8.962, 2.128, 7.12], [5.906, 8.364, 10.787], [5.412, 6.094, 13.009], [9.746, 4.379, 5.991], [3.961, 7.389, 9.349], [6.796, 8.162, 7.896], [7.65, 5.815, 7.041], [4.055, 0.388, 8.476], [0.745, 3.134, 7.898], [2.469, 9.612, 10.292], [5.16, 6.648, 22.978], [7.827, 3.183, 16.303], [5.327, 0.325, 18.833], [8.751, 5.651, 19.21], [5.159, 2.764, 24.451], [6.93, 8.286, 20.375], [3.409, 4.06, 24.081], [1.431, 0.575, 18.857], [1.66, 2.764, 24.453], [6.911, 9.311, 24.078], [10.41, 0.281, 22.692], [6.909, 2.81, 22.496], [6.947, 1.61, 18.836], [5.162, 8.016, 24.449], [5.159, 10.456, 24.503], [10.246, 7.146, 18.868], [3.408, 2.809, 22.496], [0.117, 10.091, 15.711], [3.41, 9.31, 24.078], [8.571, 1.665, 20.889], [6.907, 4.06, 24.081], [0.01, 3.226, 20.386], [5.1, 9.324, 20.14], [1.575, 1.532, 20.731], [3.41, 0.282, 22.689], [3.476, 1.105, 18.923], [8.658, 6.646, 22.979], [10.413, 8.06, 22.492], [1.963, 9.272, 19.824], [8.674, 4.182, 20.665], [10.41, 9.308, 24.08], [4.639, 2.13, 16.586], [3.411, 5.532, 22.692], [3.549, 6.874, 18.673], [5.241, 1.629, 20.792], [1.659, 6.646, 22.976], [8.62, 9.464, 20.711], [2.014, 7.481, 14.954], [10.213, 1.844, 18.892], [8.66, 8.015, 24.45], [8.659, 10.457, 24.508], [6.9, 3.034, 20.362], [3.588, 3.928, 18.365], [6.422, 7.256, 15.937], [10.411, 2.808, 22.499], [8.663, 0.454, 19.295], [10.484, 8.354, 20.389], [5.498, 8.938, 15.073], [10.282, 9.816, 18.87], [5.161, 1.397, 22.978], [3.411, 8.059, 22.494], [1.659, 5.206, 24.504], [5.159, 5.206, 24.505], [5.154, 5.569, 19.026], [1.66, 1.396, 22.98], [8.661, 2.765, 24.454], [7.268, 9.534, 18.566], [5.089, 4.159, 20.454], [8.656, 5.206, 24.507], [6.908, 5.532, 22.691], [1.808, 4.047, 20.51], [6.913, 8.061, 22.493], [1.659, 8.014, 24.448], [6.912, 0.284, 22.691], [1.661, 10.455, 24.506], [3.374, 7.962, 20.375], [10.409, 4.06, 24.082], [1.688, 1.759, 17.18], [5.203, 6.828, 20.803], [8.626, 6.934, 20.844], [8.662, 1.397, 22.982], [10.407, 5.532, 22.693], [6.859, 7.024, 18.786], [8.34, 9.031, 11.632], [5.674, 2.768, 11.254], [7.197, 9.731, 15.786], [3.378, 2.873, 20.287], [1.634, 7.035, 20.918], [10.316, 3.054, 16.686], [9.401, 0.865, 16.455], [3.243, 0.551, 16.202], [4.475, 7.22, 13.826], [1.446, 7.366, 17.287], [7.868, 8.166, 17.021], [8.59, 6.095, 17.174], [0.248, 2.725, 11.85], [1.37, 1.014, 12.599], [9.635, 2.734, 14.205], [7.562, 1.424, 14.84], [7.185, 5.021, 16.324], [10.264, 4.416, 18.646], [4.761, 6.064, 11.529], [3.871, 9.993, 14.649], [6.3, 9.312, 13.252]]}, "structure_after_r2SCAN": {"cell_angstrom": [10.5, 10.5, 30.0], "elements": "O O O O O O Si O O O O O Si Si O O Si O O Si O O Si Si O O O Si O Si Si O O O O O Si O O O Si O O Si Si Si O Si Si Si Si Si O O Si Si O O O O O Si O O Si O O O O O O O Hf O Hf Hf O Hf Hf Hf O Hf O O O O O O O Hf Hf O Hf Hf O O O O Hf O O O Hf O O O O Hf O O O O O Hf O O O Hf Hf Hf O Hf O O O Hf Hf O O O O O O O O O O Hf Hf O O O Hf O O O O O Zr O La O Zr O La Zr O O La O La Zr O O O O", "tags": "1101110100001111010000111111010101100110101000101111100111111001100000012111212122221221212121112122112121121112211121111222212211221222212111221111111111111111111111", "positions_angstrom": [[6.944, 6.453, 12.723], [2.617, 5.427, 13.31], [5.738, 10.232, 6.605], [3.051, 3.94, 15.393], [9.436, 7.309, 13.012], [3.931, 0.84, 11.363], [6.43, 6.566, 7.833], [6.995, 4.322, 18.515], [1.25, 0.537, 7.718], [0.655, 1.933, 5.598], [3.642, 8.702, 7.043], [6.142, 5.999, 9.355], [3.521, 4.212, 13.858], [5.223, 6.984, 10.28], [10.051, 1.268, 9.366], [6.67, 0.428, 10.988], [0.728, 7.141, 8.234], [2.198, 1.713, 9.818], [9.621, 7.134, 5.687], [8.644, 1.46, 8.572], [10.139, 5.967, 7.991], [3.02, 0.403, 5.925], [4.087, 3.552, 16.666], [9.48, 3.301, 12.366], [8.102, 2.379, 12.08], [5.619, 1.616, 13.487], [0.401, 9.183, 11.651], [8.479, 5.984, 13.105], [0.461, 9.756, 5.492], [6.77, 9.43, 11.627], [0.999, 1.764, 8.755], [3.391, 2.9, 12.864], [2.16, 6.698, 7.582], [1.018, 7.394, 9.813], [1.568, 0.614, 14.558], [4.944, 6.432, 7.119], [1.363, 0.512, 6.101], [7.671, 2.393, 9.479], [9.819, 8.244, 16.122], [7.773, 0.113, 8.346], [3.283, 0.469, 9.913], [8.379, 9.39, 6.176], [5.105, 4.698, 13.749], [7.14, 9.61, 7.233], [4.124, 10.233, 6.982], [3.674, 7.267, 7.754], [1.783, 9.604, 16.813], [10.28, 2.947, 6.582], [1.625, 8.406, 10.908], [9.517, 8.835, 12.48], [2.77, 7.053, 13.548], [7.022, 2.016, 10.914], [9.069, 4.858, 12.097], [0.056, 8.493, 7.639], [9.87, 8.713, 6.186], [4.702, 2.01, 12.281], [2.457, 7.722, 12.097], [8.348, 5.275, 14.498], [5.182, 4.779, 16.631], [4.773, 9.772, 16.881], [9.618, 9.977, 13.631], [9.252, 5.818, 6.635], [8.962, 2.128, 7.12], [5.867, 8.387, 10.757], [5.402, 6.098, 12.961], [9.746, 4.379, 5.991], [3.961, 7.389, 9.349], [6.796, 8.162, 7.896], [7.65, 5.815, 7.041], [4.055, 0.388, 8.476], [0.745, 3.134, 7.898], [2.455, 9.612, 10.201], [5.15, 6.468, 22.752], [7.877, 3.037, 15.974], [5.332, 0.171, 18.682], [8.756, 5.483, 18.995], [5.149, 2.584, 24.226], [6.938, 8.114, 20.17], [3.399, 3.88, 23.856], [1.432, 0.44, 18.621], [1.65, 2.584, 24.228], [6.901, 9.131, 23.853], [10.4, 0.101, 22.467], [6.899, 2.63, 22.271], [6.946, 1.456, 18.613], [5.152, 7.836, 24.223], [5.149, 10.276, 24.278], [10.172, 7.046, 18.64], [3.397, 2.629, 22.271], [0.154, 9.942, 15.498], [3.4, 9.13, 23.853], [8.572, 1.498, 20.667], [6.897, 3.88, 23.856], [0.015, 3.058, 20.177], [5.088, 9.149, 19.948], [1.574, 1.364, 20.506], [3.4, 0.102, 22.464], [3.485, 0.964, 18.691], [8.647, 6.466, 22.754], [10.403, 7.88, 22.267], [1.968, 9.086, 19.535], [8.672, 4.013, 20.441], [10.4, 9.128, 23.854], [4.575, 2.07, 16.306], [3.401, 5.352, 22.466], [3.565, 6.734, 18.452], [5.244, 1.445, 20.559], [1.649, 6.466, 22.751], [8.625, 9.304, 20.504], [1.966, 7.525, 14.819], [10.205, 1.703, 18.665], [8.65, 7.835, 24.224], [8.649, 10.277, 24.282], [6.906, 2.873, 20.14], [3.593, 3.807, 18.184], [6.465, 7.15, 15.729], [10.4, 2.628, 22.274], [8.66, 0.296, 19.082], [10.479, 8.21, 20.18], [5.536, 8.891, 14.985], [10.286, 9.68, 18.663], [5.151, 1.217, 22.753], [3.401, 7.879, 22.269], [1.649, 5.026, 24.279], [5.149, 5.026, 24.28], [5.172, 5.421, 18.832], [1.649, 1.216, 22.755], [8.651, 2.585, 24.228], [7.253, 9.368, 18.392], [5.104, 3.988, 20.245], [8.646, 5.026, 24.282], [6.898, 5.352, 22.466], [1.809, 3.879, 20.301], [6.903, 7.88, 22.268], [1.649, 7.834, 24.222], [6.902, 0.104, 22.465], [1.65, 10.275, 24.281], [3.373, 7.807, 20.167], [10.398, 3.88, 23.857], [1.709, 1.674, 16.979], [5.193, 6.653, 20.581], [8.608, 6.76, 20.627], [8.651, 1.217, 22.756], [10.397, 5.352, 22.468], [6.86, 6.851, 18.577], [8.34, 9.05, 11.408], [5.61, 2.797, 11.152], [7.242, 9.644, 15.692], [3.38, 2.718, 20.075], [1.617, 6.884, 20.681], [10.352, 2.942, 16.479], [9.478, 0.754, 16.217], [3.261, 0.459, 15.987], [4.465, 7.227, 13.757], [1.483, 7.277, 17.172], [7.917, 8.004, 16.847], [8.593, 5.916, 16.964], [0.187, 2.886, 11.41], [1.19, 1.213, 12.489], [9.913, 2.701, 13.824], [7.678, 1.222, 14.549], [7.194, 4.854, 16.101], [10.297, 4.29, 18.437], [4.738, 6.048, 11.491], [3.941, 9.941, 14.447], [6.428, 9.382, 13.18]]}, "run_times": ["melt and quench of 2 cells with the learned potential PET-MAD, 64 runs (166 atoms): 2,901 to 5,282 s each on 4 vCPUs (AMD EPYC, Intel Xeon).", "r²SCAN relaxation, 128 runs (166 atoms): 140 to 1,942 s each on 16 vCPUs (AMD EPYC, Intel Xeon).", "HSE06 single point, 4 runs (166 atoms): 425 to 568 s each on 16 vCPUs (AMD EPYC)."]}